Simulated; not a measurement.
{"material": "amorphous Ga₀.₉Zn₀.₁O₁.₄₅ on Si", "family": "amorphous insulators on silicon, germanium and other cubic channels", "design": {"channel": "Si", "host": "Ga", "guest": "Zn", "share": 0.1, "nitrogen": 0}, "what": "one periodic stack of amorphous Ga₀.₉Zn₀.₁O₁.₄₅ and Si(001), with two interfaces", "formula": "Ga50Zn6O97Si88", "method": "A stack is periodic, with two abrupt interfaces on Si(001), and has no native oxide, interlayer, hydrogen or fixed charge. The insulator has just enough extra anions to take the electrons of the faces' cut bonds. The insulator was melted and quenched between the faces by the learned potential PET-MAD, with every mass set to 25 u, under restraints that keep the channel whole, its back bonds free of anions, the anions apart and the film unpolarised. Then r²SCAN relaxed it for up to about eight steps at one k-point, with the channel's inner planes held, and lined up the two sides by the potentials at their atoms. The insulator's edges are medians over 6 cells of the glass alone, which PET-MAD quenched and r²SCAN relaxed. They are from PBE0 with 1/ε∞ of exact exchange, in one snapshot of PET-MAD's zero-point and 300 K vibrations. The channel's edges are HSE06's at r²SCAN's lattice, with the valence edge raised as spin–orbit coupling raises r²SCAN's. The code is our DFT code, but for the channel's lattice and spin–orbit shift and the glass's ε∞, which are VASP's.", "check_against_measurements": {"summary": "This method failed its check, against internal photoemission from one group on 12 channels and photoemission from seven groups on silicon. Between channels, a change in the insulator's conduction edge over the channel's valence edge was 0.68 eV off (root mean square), where 0.5 was allowed and predicting no change gives 0.70. A change of insulator was 0.69 eV off for electrons, against 0.64, and 0.87 for holes, against 0.92. Without silica, both were about twice as far off as predicting no change. Against internal photoemission, the conduction edges of insulators other than silica lay 0.5 eV too low on silicon, on average, and 0.5 eV too high on germanium. Barriers for holes were 0.7 eV too high on average, and Al₂O₃'s and HfO₂'s on silicon 0.9 to 2.3 eV too high. Nine of the alloy channels weren't compared, SiGe among them. The channel's gap, which the barrier for electrons subtracts, is unchecked, as are the density, the permittivity and the bonds.", "properties": {}}, "caveats": ["The potential feels no long-range field, and it sets where the ions near the interface end up, and so the interface's dipole. Melting eight pairs again in r²SCAN moved their mean barriers by up to 0.7 eV, and the standard errors leave that out.", "A stack has a gap if r²SCAN gives it over 0.3 eV at its one k-point. The others are averaged in, and the mean is unsound if they are the majority.", "By our own rule, a cell is partly crystallised if its cations' strongest Bragg peak is over half a perfect crystal's. Glassy ones have 0.15 to 0.4 of it, and some lie between.", "The hybrid's gaps of these glasses can miss those of real films by about 2 eV either way. Silica's is 9.9 eV against a measured 8.9 (Afanas'ev and Stesmans, 2000)."], "this_stack": {"electron_barrier_ev": null, "hole_barrier_ev": null, "r2scan_gap_at_one_k_point_ev": 0.015}, "mean_of_all_stacks": {"electron_barrier_ev": null, "hole_barrier_ev": null, "percent_with_a_gap": 20.0}, "partly_crystallised": false, "strongest_bragg_peak_of_the_cations": 0.311, "mean_atom_of_the_channel_faces": {"bonds_to_insulator_anions": 2.062, "bonds_to_insulator_cations": 0.0, "bonds_along_the_face": 0.0, "share_with_under_four_bonds": 0.0}, "largest_force_left_ev_angstrom": 0.105, "quench_ps": 15.3, "structure_from_learned_potential": {"lattice_angstrom": [[10.88, 0.0, 0.0], [0.0, 10.88, 0.0], [0.0, 0.0, 31.582]], "sites_fractional": [["Si", 0.0407, 0.0147, 0.437], ["Si", 0.2345, 0.2343, 0.4272], ["Si", 0.9992, 0.4694, 0.4334], ["Si", 0.2864, 0.7587, 0.4365], ["Si", 0.4842, 0.9786, 0.4322], ["Si", 0.7814, 0.2689, 0.4363], ["Si", 0.5398, 0.517, 0.4363], ["Si", 0.7314, 0.7378, 0.4228], ["Si", 0.1245, 0.3691, 0.3837], ["Si", 0.3802, 0.123, 0.3883], ["Si", 0.1361, 0.8671, 0.3921], ["Si", 0.3844, 0.6149, 0.3916], ["Si", 0.6357, 0.3706, 0.3912], ["Si", 0.8825, 0.1176, 0.3933], ["Si", 0.6197, 0.878, 0.3839], ["Si", 0.8871, 0.6209, 0.3903], ["Si", 0.9948, 0.2438, 0.3444], ["Si", 0.2516, 0.998, 0.3457], ["Si", 0.0046, 0.7514, 0.3467], ["Si", 0.2531, 0.5009, 0.3456], ["Si", 0.504, 0.2523, 0.3465], ["Si", 0.7538, 0.0037, 0.3459], ["Si", 0.4956, 0.746, 0.3442], ["Si", 0.7543, 0.5002, 0.3461], ["Si", 0.125, 0.125, 0.3014], ["Si", 0.375, 0.375, 0.3014], ["Si", 0.125, 0.625, 0.3014], ["Si", 0.375, 0.875, 0.3014], ["Si", 0.625, 0.125, 0.3014], ["Si", 0.875, 0.375, 0.3014], ["Si", 0.625, 0.625, 0.3014], ["Si", 0.875, 0.875, 0.3014], ["Si", 0.0, 0.0, 0.2584], ["Si", 0.25, 0.25, 0.2584], ["Si", 0.0, 0.5, 0.2584], ["Si", 0.25, 0.75, 0.2584], ["Si", 0.5, 0.0, 0.2584], ["Si", 0.75, 0.25, 0.2584], ["Si", 0.5, 0.5, 0.2584], ["Si", 0.75, 0.75, 0.2584], ["Si", 0.125, 0.375, 0.2153], ["Si", 0.375, 0.125, 0.2153], ["Si", 0.125, 0.875, 0.2153], ["Si", 0.375, 0.625, 0.2153], ["Si", 0.625, 0.375, 0.2153], ["Si", 0.875, 0.125, 0.2153], ["Si", 0.625, 0.875, 0.2153], ["Si", 0.875, 0.625, 0.2153], ["Si", 0.0, 0.25, 0.1722], ["Si", 0.25, 0.0, 0.1722], ["Si", 0.0, 0.75, 0.1722], ["Si", 0.25, 0.5, 0.1722], ["Si", 0.5, 0.25, 0.1722], ["Si", 0.75, 0.0, 0.1722], ["Si", 0.5, 0.75, 0.1722], ["Si", 0.75, 0.5, 0.1722], ["Si", 0.125, 0.125, 0.1292], ["Si", 0.375, 0.375, 0.1292], ["Si", 0.125, 0.625, 0.1292], ["Si", 0.375, 0.875, 0.1292], ["Si", 0.625, 0.125, 0.1292], ["Si", 0.875, 0.375, 0.1292], ["Si", 0.625, 0.625, 0.1292], ["Si", 0.875, 0.875, 0.1292], ["Si", 0.9962, 0.0026, 0.0845], ["Si", 0.2543, 0.2442, 0.0878], ["Si", 0.9941, 0.5034, 0.0842], ["Si", 0.2453, 0.7529, 0.0848], ["Si", 0.4982, 0.0063, 0.0849], ["Si", 0.7474, 0.2525, 0.0836], ["Si", 0.5001, 0.5068, 0.0857], ["Si", 0.7512, 0.744, 0.0838], ["Si", 0.1242, 0.3667, 0.0487], ["Si", 0.3705, 0.1272, 0.0395], ["Si", 0.1208, 0.8781, 0.0403], ["Si", 0.3779, 0.6348, 0.0419], ["Si", 0.6225, 0.3847, 0.0415], ["Si", 0.8749, 0.1308, 0.0388], ["Si", 0.623, 0.8754, 0.0439], ["Si", 0.8675, 0.6173, 0.0347], ["Si", 0.0386, 0.2265, 0.9994], ["Si", 0.2418, 0.0007, 0.993], ["Si", 0.973, 0.7766, 0.9968], ["Si", 0.2591, 0.4834, 0.0096], ["Si", 0.4664, 0.291, 0.0011], ["Si", 0.7644, 0.9777, 0.0008], ["Si", 0.4682, 0.7958, 0.9987], ["Si", 0.7294, 0.4957, 0.9862], ["O", 0.7703, 0.8193, 0.4637], ["O", 0.7094, 0.9816, 0.864], ["Zn", 0.3788, 0.4767, 0.611], ["O", 0.1226, 0.2913, 0.5421], ["Ga", 0.5196, 0.7878, 0.5773], ["Ga", 0.8647, 0.4, 0.7135], ["Ga", 0.2077, 0.041, 0.6531], ["Ga", 0.6232, 0.8159, 0.8221], ["O", 0.4323, 0.5437, 0.7514], ["O", 0.1347, 0.1162, 0.994], ["O", 0.1068, 0.3062, 0.6244], ["O", 0.2442, 0.8686, 0.7688], ["O", 0.4778, 0.4869, 0.6691], ["O", 0.0078, 0.4971, 0.8976], ["O", 0.5132, 0.2734, 0.7309], ["Ga", 0.9638, 0.2564, 0.8066], ["O", 0.2356, 0.9827, 0.9409], ["Ga", 0.8465, 0.0878, 0.8702], ["O", 0.7331, 0.2283, 0.4818], ["O", 0.7597, 0.3539, 0.6681], ["O", 0.8597, 0.0354, 0.5517], ["Ga", 0.281, 0.2454, 0.8368], ["O", 0.8534, 0.7787, 0.6213], ["O", 0.0581, 0.0861, 0.7478], ["Ga", 0.9741, 0.9162, 0.5356], ["O", 0.0139, 0.5448, 0.589], ["O", 0.6924, 0.0132, 0.9553], ["O", 0.7131, 0.7205, 0.7083], ["Ga", 0.324, 0.4708, 0.8822], ["O", 0.576, 0.2224, 0.6502], ["O", 0.8861, 0.3753, 0.4443], ["O", 0.2259, 0.0833, 0.8461], ["O", 0.137, 0.84, 0.8677], ["O", 0.9907, 0.2767, 0.7012], ["Ga", 0.6636, 0.0909, 0.6727], ["O", 0.5127, 0.7888, 0.9477], ["Zn", 0.184, 0.4735, 0.7834], ["Ga", 0.7638, 0.048, 0.7752], ["Ga", 0.9939, 0.8661, 0.6328], ["O", 0.4798, 0.5371, 0.88], ["O", 0.5344, 0.027, 0.477], ["O", 0.3323, 0.1427, 0.769], ["O", 0.9777, 0.7884, 0.7337], ["O", 0.5116, 0.0473, 0.9023], ["Ga", 0.2494, 0.2298, 0.5789], ["Ga", 0.9334, 0.592, 0.8405], ["Ga", 0.954, 0.1126, 0.7011], ["O", 0.9906, 0.5098, 0.6959], ["O", 0.514, 0.4778, 0.4853], ["Ga", 0.4694, 0.5468, 0.8142], ["O", 0.3596, 0.3914, 0.9863], ["Ga", 0.2054, 0.7005, 0.845], ["O", 0.0185, 0.9564, 0.4829], ["Ga", 0.5594, 0.6448, 0.9159], ["O", 0.3818, 0.873, 0.4429], ["Zn", 0.3262, 0.9865, 0.8043], ["O", 0.8549, 0.328, 0.5757], ["Ga", 0.1957, 0.4011, 0.5032], ["O", 0.2575, 0.7135, 0.5823], ["O", 0.6338, 0.5866, 0.9628], ["O", 0.3062, 0.9013, 0.6526], ["Ga", 0.5905, 0.5101, 0.5351], ["Ga", 0.7436, 0.404, 0.6116], ["Ga", 0.5324, 0.2727, 0.7899], ["O", 0.5226, 0.0141, 0.6981], ["Ga", 0.4796, 0.0485, 0.5301], ["O", 0.2372, 0.3245, 0.8908], ["O", 0.686, 0.4805, 0.7309], ["O", 0.7494, 0.9915, 0.639], ["O", 0.8839, 0.7362, 0.8631], ["O", 0.5593, 0.7862, 0.6356], ["Ga", 0.9772, 0.8327, 0.8935], ["O", 0.7402, 0.5919, 0.535], ["Zn", 0.2547, 0.8984, 0.5838], ["Ga", 0.3302, 0.726, 0.7581], ["Ga", 0.1104, 0.3869, 0.6746], ["O", 0.754, 0.5736, 0.6198], ["O", 0.6346, 0.1359, 0.7956], ["O", 0.7445, 0.8776, 0.7821], ["O", 0.221, 0.3763, 0.7228], ["O", 0.2193, 0.0751, 0.5977], ["O", 0.2873, 0.3146, 0.4659], ["Ga", 0.3161, 0.641, 0.533], ["O", 0.4516, 0.2143, 0.8382], ["O", 0.7899, 0.0907, 0.7177], ["O", 0.4805, 0.6316, 0.558], ["O", 0.5895, 0.419, 0.809], ["O", 0.0755, 0.4933, 0.4768], ["O", 0.0106, 0.2806, 0.9528], ["O", 0.8525, 0.6079, 0.784], ["Ga", 0.4178, 0.1378, 0.7164], ["Ga", 0.3346, 0.5023, 0.7036], ["Ga", 0.8229, 0.7487, 0.7542], ["O", 0.7933, 0.4128, 0.9501], ["Ga", 0.8197, 0.3698, 0.8953], ["O", 0.0936, 0.5966, 0.8176], ["O", 0.5992, 0.6644, 0.7943], ["O", 0.0378, 0.0015, 0.666], ["Ga", 0.5105, 0.2372, 0.5917], ["O", 0.264, 0.7037, 0.4836], ["O", 0.2124, 0.6196, 0.733], ["Ga", 0.7259, 0.9867, 0.5824], ["O", 0.397, 0.1867, 0.5465], ["O", 0.9103, 0.756, 0.537], ["Ga", 0.5929, 0.3709, 0.6894], ["O", 0.86, 0.3513, 0.772], ["O", 0.2635, 0.1517, 0.6915], ["O", 0.3615, 0.8969, 0.9982], ["O", 0.5341, 0.2669, 0.9563], ["O", 0.8656, 0.8767, 0.9835], ["Ga", 0.1854, 0.2072, 0.7446], ["O", 0.2803, 0.4828, 0.5458], ["O", 0.2386, 0.6136, 0.8953], ["O", 0.2311, 0.5183, 0.6515], ["O", 0.3505, 0.6848, 0.8155], ["O", 0.7424, 0.2128, 0.8942], ["O", 0.6225, 0.764, 0.8791], ["Ga", 0.1, 0.6021, 0.93], ["O", 0.0711, 0.8889, 0.5821], ["Ga", 0.6197, 0.1551, 0.9298], ["O", 0.1364, 0.1298, 0.4439], ["O", 0.3652, 0.3044, 0.614], ["O", 0.4169, 0.9059, 0.5563], ["O", 0.3263, 0.4294, 0.8228], ["Ga", 0.0632, 0.6602, 0.7074], ["O", 0.9567, 0.2701, 0.8669], ["Ga", 0.149, 0.6278, 0.6143], ["O", 0.1632, 0.5413, 0.9766], ["O", 0.019, 0.7457, 0.9454], ["Ga", 0.8707, 0.6412, 0.5797], ["Ga", 0.5535, 0.0692, 0.8446], ["Ga", 0.7544, 0.7511, 0.5141], ["O", 0.8874, 0.1031, 0.8117], ["O", 0.8069, 0.475, 0.8498], ["O", 0.1316, 0.2895, 0.797], ["Ga", 0.5799, 0.6289, 0.7342], ["O", 0.6362, 0.6331, 0.4418], ["O", 0.979, 0.0031, 0.8961], ["Ga", 0.1632, 0.0015, 0.8914], ["Ga", 0.6074, 0.9063, 0.9126], ["Ga", 0.0188, 0.3697, 0.5806], ["O", 0.4915, 0.9278, 0.8191], ["Zn", 0.8028, 0.198, 0.5338], ["Ga", 0.0729, 0.338, 0.9045], ["O", 0.6678, 0.8426, 0.5556], ["O", 0.4578, 0.7573, 0.72], ["Zn", 0.0879, 0.9157, 0.7523], ["O", 0.612, 0.1071, 0.5665], ["Ga", 0.7169, 0.7211, 0.65], ["Ga", 0.7435, 0.4739, 0.7921], ["O", 0.0844, 0.7332, 0.655], ["O", 0.6, 0.388, 0.5782], ["Ga", 0.4545, 0.8662, 0.6756]]}, "structure_after_r2scan": {"lattice_angstrom": [[10.88, 0.0, 0.0], [0.0, 10.88, 0.0], [0.0, 0.0, 31.582]], "sites_fractional": [["Si", 0.0377, 0.0183, 0.437], ["Si", 0.2318, 0.2376, 0.428], ["Si", 0.9964, 0.4724, 0.4329], ["Si", 0.2832, 0.7627, 0.4365], ["Si", 0.4832, 0.9793, 0.4318], ["Si", 0.7802, 0.2714, 0.4359], ["Si", 0.5375, 0.5195, 0.4355], ["Si", 0.7292, 0.7393, 0.4228], ["Si", 0.1234, 0.3715, 0.3837], ["Si", 0.379, 0.1258, 0.3891], ["Si", 0.1337, 0.8699, 0.3925], ["Si", 0.3809, 0.617, 0.3919], ["Si", 0.634, 0.3725, 0.3909], ["Si", 0.8808, 0.119, 0.3933], ["Si", 0.6187, 0.8794, 0.3835], ["Si", 0.8858, 0.6232, 0.3904], ["Si", 0.995, 0.2441, 0.3449], ["Si", 0.2516, 0.9991, 0.3464], ["Si", 0.0045, 0.7521, 0.3467], ["Si", 0.2526, 0.5013, 0.3455], ["Si", 0.5036, 0.2524, 0.3464], ["Si", 0.7538, 0.004, 0.3457], ["Si", 0.4949, 0.746, 0.3446], ["Si", 0.7543, 0.5009, 0.3464], ["Si", 0.125, 0.125, 0.3014], ["Si", 0.375, 0.375, 0.3014], ["Si", 0.125, 0.625, 0.3014], ["Si", 0.375, 0.875, 0.3014], ["Si", 0.625, 0.125, 0.3014], ["Si", 0.875, 0.375, 0.3014], ["Si", 0.625, 0.625, 0.3014], ["Si", 0.875, 0.875, 0.3014], ["Si", 0.0, 0.0, 0.2584], ["Si", 0.25, 0.25, 0.2584], ["Si", 0.0, 0.5, 0.2584], ["Si", 0.25, 0.75, 0.2584], ["Si", 0.5, 0.0, 0.2584], ["Si", 0.75, 0.25, 0.2584], ["Si", 0.5, 0.5, 0.2584], ["Si", 0.75, 0.75, 0.2584], ["Si", 0.125, 0.375, 0.2153], ["Si", 0.375, 0.125, 0.2153], ["Si", 0.125, 0.875, 0.2153], ["Si", 0.375, 0.625, 0.2153], ["Si", 0.625, 0.375, 0.2153], ["Si", 0.875, 0.125, 0.2153], ["Si", 0.625, 0.875, 0.2153], ["Si", 0.875, 0.625, 0.2153], ["Si", 0.0, 0.25, 0.1722], ["Si", 0.25, 0.0, 0.1722], ["Si", 0.0, 0.75, 0.1722], ["Si", 0.25, 0.5, 0.1722], ["Si", 0.5, 0.25, 0.1722], ["Si", 0.75, 0.0, 0.1722], ["Si", 0.5, 0.75, 0.1722], ["Si", 0.75, 0.5, 0.1722], ["Si", 0.125, 0.125, 0.1292], ["Si", 0.375, 0.375, 0.1292], ["Si", 0.125, 0.625, 0.1292], ["Si", 0.375, 0.875, 0.1292], ["Si", 0.625, 0.125, 0.1292], ["Si", 0.875, 0.375, 0.1292], ["Si", 0.625, 0.625, 0.1292], ["Si", 0.875, 0.875, 0.1292], ["Si", 0.9952, 0.0028, 0.085], ["Si", 0.2529, 0.2455, 0.0877], ["Si", 0.9933, 0.5033, 0.0845], ["Si", 0.2459, 0.7519, 0.0849], ["Si", 0.4978, 0.0049, 0.0855], ["Si", 0.7478, 0.2529, 0.0845], ["Si", 0.4981, 0.508, 0.0855], ["Si", 0.7512, 0.7435, 0.0841], ["Si", 0.1204, 0.3671, 0.0483], ["Si", 0.3693, 0.1231, 0.0403], ["Si", 0.1216, 0.8793, 0.0416], ["Si", 0.3728, 0.6317, 0.0402], ["Si", 0.6237, 0.3843, 0.043], ["Si", 0.8716, 0.1299, 0.0392], ["Si", 0.621, 0.8728, 0.0446], ["Si", 0.8659, 0.6155, 0.0345], ["Si", 0.0347, 0.2239, 0.0004], ["Si", 0.2406, 0.0004, 0.9944], ["Si", 0.9729, 0.7781, 0.0005], ["Si", 0.2586, 0.4746, 0.0076], ["Si", 0.4721, 0.2834, 0.0049], ["Si", 0.7628, 0.9746, 0.002], ["Si", 0.4666, 0.7939, 0.9997], ["Si", 0.7269, 0.4937, 0.9876], ["O", 0.7669, 0.8234, 0.4632], ["O", 0.7003, 0.9807, 0.8645], ["Zn", 0.3494, 0.4732, 0.6127], ["O", 0.1158, 0.3027, 0.5427], ["Ga", 0.5142, 0.7989, 0.5764], ["Ga", 0.8394, 0.4109, 0.7145], ["Ga", 0.194, 0.0541, 0.6526], ["Ga", 0.6076, 0.8206, 0.8221], ["O", 0.4212, 0.5422, 0.7511], ["O", 0.1332, 0.1165, 0.9947], ["O", 0.0909, 0.3158, 0.6264], ["O", 0.2299, 0.8814, 0.7671], ["O", 0.4556, 0.4843, 0.6691], ["O", 0.0011, 0.5059, 0.8994], ["O", 0.5041, 0.2734, 0.7317], ["Ga", 0.9527, 0.2634, 0.8092], ["O", 0.2307, 0.982, 0.9417], ["Ga", 0.8375, 0.0846, 0.8715], ["O", 0.7307, 0.2296, 0.4811], ["O", 0.7374, 0.3662, 0.6667], ["O", 0.8582, 0.0452, 0.5534], ["Ga", 0.2684, 0.2507, 0.8392], ["O", 0.8426, 0.7883, 0.6221], ["O", 0.044, 0.0993, 0.7468], ["Ga", 0.9693, 0.9241, 0.5362], ["O", 0.0056, 0.5557, 0.5887], ["O", 0.6923, 0.0071, 0.9556], ["O", 0.7004, 0.7221, 0.7091], ["Ga", 0.3122, 0.4792, 0.8837], ["O", 0.5584, 0.2222, 0.6502], ["O", 0.8861, 0.3762, 0.4443], ["O", 0.2158, 0.088, 0.848], ["O", 0.1246, 0.8463, 0.8683], ["O", 0.9599, 0.2878, 0.6993], ["Ga", 0.6494, 0.0941, 0.6744], ["O", 0.5152, 0.7856, 0.949], ["Zn", 0.1664, 0.4783, 0.786], ["Ga", 0.7529, 0.0531, 0.7769], ["Ga", 0.9829, 0.8756, 0.6336], ["O", 0.4683, 0.5426, 0.88], ["O", 0.5355, 0.0289, 0.4764], ["O", 0.3203, 0.1463, 0.7689], ["O", 0.9628, 0.7946, 0.7357], ["O", 0.5066, 0.0469, 0.9042], ["Ga", 0.243, 0.229, 0.5751], ["Ga", 0.9198, 0.5949, 0.8456], ["Ga", 0.9365, 0.1227, 0.7008], ["O", 0.9702, 0.5201, 0.6976], ["O", 0.5106, 0.4762, 0.484], ["Ga", 0.4539, 0.5515, 0.8139], ["O", 0.3648, 0.3807, 0.9901], ["Ga", 0.1912, 0.7078, 0.8444], ["O", 0.0141, 0.9623, 0.4834], ["Ga", 0.5571, 0.6429, 0.9157], ["O", 0.3823, 0.8734, 0.4437], ["Zn", 0.3127, 0.9926, 0.8051], ["O", 0.8454, 0.3396, 0.5752], ["Ga", 0.191, 0.4102, 0.5034], ["O", 0.2551, 0.7184, 0.5838], ["O", 0.6302, 0.5794, 0.9619], ["O", 0.2944, 0.9139, 0.6519], ["Ga", 0.5822, 0.5193, 0.5336], ["Ga", 0.7318, 0.4152, 0.6106], ["Ga", 0.5221, 0.2763, 0.7909], ["O", 0.5091, 0.0154, 0.6988], ["Ga", 0.4797, 0.0554, 0.5289], ["O", 0.2283, 0.3318, 0.8917], ["O", 0.6752, 0.4819, 0.7326], ["O", 0.7386, 0.0014, 0.6394], ["O", 0.8736, 0.736, 0.871], ["O", 0.5489, 0.7926, 0.635], ["Ga", 0.9713, 0.8355, 0.8984], ["O", 0.7323, 0.6009, 0.5348], ["Zn", 0.2488, 0.9051, 0.5852], ["Ga", 0.3132, 0.7375, 0.7572], ["Ga", 0.0852, 0.3957, 0.6764], ["O", 0.7436, 0.5837, 0.6192], ["O", 0.626, 0.1422, 0.7987], ["O", 0.7306, 0.8828, 0.7831], ["O", 0.1978, 0.3834, 0.7243], ["O", 0.2013, 0.0813, 0.5965], ["O", 0.2815, 0.3176, 0.4675], ["Ga", 0.3107, 0.6504, 0.5331], ["O", 0.4382, 0.2179, 0.8386], ["O", 0.774, 0.0955, 0.7192], ["O", 0.4786, 0.6521, 0.5503], ["O", 0.5763, 0.424, 0.8099], ["O", 0.0721, 0.5005, 0.4762], ["O", 0.0026, 0.2744, 0.9535], ["O", 0.8329, 0.6169, 0.7892], ["Ga", 0.4051, 0.1404, 0.7166], ["Ga", 0.3161, 0.5066, 0.705], ["Ga", 0.8085, 0.7522, 0.756], ["O", 0.7932, 0.4079, 0.9524], ["Ga", 0.8119, 0.3663, 0.8975], ["O", 0.0764, 0.6031, 0.8187], ["O", 0.5795, 0.6713, 0.7939], ["O", 0.0244, 0.013, 0.6657], ["Ga", 0.5026, 0.245, 0.5909], ["O", 0.2543, 0.7102, 0.4837], ["O", 0.1984, 0.6272, 0.7334], ["Ga", 0.7218, 0.9969, 0.5827], ["O", 0.3913, 0.1899, 0.5449], ["O", 0.901, 0.7662, 0.5375], ["Ga", 0.5734, 0.3716, 0.6883], ["O", 0.8501, 0.3586, 0.7744], ["O", 0.252, 0.1616, 0.6916], ["O", 0.3597, 0.8934, 0.9968], ["O", 0.5391, 0.2622, 0.9597], ["O", 0.8663, 0.8759, 0.9845], ["Ga", 0.175, 0.2142, 0.7458], ["O", 0.2776, 0.491, 0.5462], ["O", 0.2302, 0.625, 0.894], ["O", 0.2129, 0.5265, 0.6526], ["O", 0.334, 0.6917, 0.8136], ["O", 0.7354, 0.2101, 0.895], ["O", 0.6101, 0.7645, 0.8781], ["Ga", 0.0994, 0.6072, 0.9315], ["O", 0.0643, 0.8878, 0.5829], ["Ga", 0.6182, 0.1497, 0.9322], ["O", 0.1342, 0.1325, 0.4443], ["O", 0.3521, 0.3023, 0.6123], ["O", 0.4112, 0.9198, 0.5576], ["O", 0.3124, 0.438, 0.8238], ["Ga", 0.0477, 0.6683, 0.7086], ["O", 0.9512, 0.2792, 0.869], ["Ga", 0.1378, 0.6406, 0.6151], ["O", 0.18, 0.505, 0.9651], ["O", 0.0259, 0.7491, 0.9497], ["Ga", 0.8616, 0.6513, 0.5799], ["Ga", 0.5418, 0.0737, 0.8467], ["Ga", 0.7463, 0.7602, 0.5141], ["O", 0.8779, 0.1081, 0.8135], ["O", 0.7933, 0.4762, 0.8534], ["O", 0.1219, 0.2929, 0.7993], ["Ga", 0.5656, 0.6313, 0.7346], ["O", 0.6337, 0.6354, 0.442], ["O", 0.9694, 0.006, 0.8986], ["Ga", 0.154, 0.0057, 0.8934], ["Ga", 0.6026, 0.9041, 0.9132], ["Ga", 0.0098, 0.3785, 0.5816], ["O", 0.4779, 0.9347, 0.8202], ["Zn", 0.7939, 0.2063, 0.5344], ["Ga", 0.0663, 0.3479, 0.9084], ["O", 0.6612, 0.8565, 0.5547], ["O", 0.4408, 0.7579, 0.7185], ["Zn", 0.0708, 0.9274, 0.7518], ["O", 0.6104, 0.1198, 0.5651], ["Ga", 0.7067, 0.7281, 0.6506], ["Ga", 0.7327, 0.4767, 0.7956], ["O", 0.0731, 0.7432, 0.6565], ["O", 0.5877, 0.3981, 0.5775], ["Ga", 0.4411, 0.8699, 0.6749]]}, "definitions": "The barrier for holes is the channel's valence edge less the insulator's, and that for electrons is the insulator's conduction edge less the channel's. By our own rule, the glass's valence edge passes over one filled level for every 20 anions, which in oxides usually puts it 0.2 to 0.7 eV under the highest, and with nitrogen can put it further. Its conduction edge passes over up to as many empty levels that are spread over fewer than ten atoms.", "notes_on_the_results": {"why_null": "Most of this design's stacks have no gap, so charge can cross their interfaces and pin the line-up. The mean barriers are left null, as are those of each stack with no gap."}, "run_times": ["r²SCAN and HSE06 on the channel's crystal in our DFT code (8 atoms): 26 s on 16 vCPUs (Intel Xeon).", "melt, quench and vibrations of the glass with PET-MAD, 6 runs (125 atoms): 3,439 to 6,053 s each on 4 vCPUs (AMD EPYC).", "r²SCAN relaxation of the glass in our DFT code, 6 runs (125 atoms): 181 to 2,548 s each on 16 vCPUs (AMD EPYC, Intel Xeon).", "levels of the glass in our DFT code, once with HSE06 and twice with dielectric-dependent PBE0, 6 runs (125 atoms): 420 to 865 s each on 16 vCPUs (AMD EPYC, Intel Xeon).", "melt and quench of the insulator on the channel with PET-MAD, 10 runs (241 atoms): 1,138 to 1,603 s each on 16 vCPUs (AMD EPYC).", "r²SCAN relaxation of the stack in our DFT code, 10 runs (241 atoms): 120 to 418 s each on 16 vCPUs (AMD EPYC, Intel Xeon)."]}